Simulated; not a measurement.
{"formula": "SrAu2Ga5", "space_group": "C2/m", "property": "electric field gradients and quadrupole couplings", "method": {"name": "r²SCAN", "program": "dft", "known_error": "These runs use's own PAW data, which differ from the ground state's."}, "notes": ["The gradients are for atoms at rest. Vzz is the tensor's principal value of largest size. A coupling is the size of eQVzz/h, for the isotope's tabulated quadrupole moment Q (Stone, IAEA, INDC(NDS)-0833, 2021). A site's number counts its element's sites in the structure's order.", "Spin–orbit coupling is left out, which can move the gradients at and beside Au. In our tests it moved some heavy elements' by next to nothing, and Bi's in Bi₂Se₃ by over half."], "caution": "Some of these results are doubtful; see the notes after them.", "structure": {"cell": {"a": 10.793, "b": 7.336, "c": 4.314, "beta": 109.94}, "sites": [["Sr", "2a", 0, 0, 0], ["Au", "4i", 0.2491, 0, 0.7002], ["Ga", "2b", 0, 0.5, 0], ["Ga", "8j", 0.1375, 0.3131, 0.6626]], "relaxed_in": "r²SCAN", "starting_structure": "a calculated one from the Alexandria database"}, "values": {"sites": {"Sr": {"Vzz_1e21_V_per_m2": 4.18, "asymmetry": 0.58, "isotope": "87Sr", "quadrupole_coupling_size_MHz": 30.8, "highest_NQR_line_MHz": 4.99}, "Au": {"Vzz_1e21_V_per_m2": 10.9, "asymmetry": 0.26, "Vzz_axis": "at 46° to its shortest bond (to Ga)", "isotope": "197Au", "quadrupole_coupling_size_MHz": 144, "highest_NQR_line_MHz": 72.6}, "Ga1": {"Vzz_1e21_V_per_m2": -6.11, "asymmetry": 0.45, "isotope": "69Ga", "quadrupole_coupling_size_MHz": 25.2, "highest_NQR_line_MHz": 13.0}, "Ga2": {"Vzz_1e21_V_per_m2": 5.81, "asymmetry": 0.78, "isotope": "69Ga", "quadrupole_coupling_size_MHz": 24.0, "highest_NQR_line_MHz": 13.2}}}, "ground_state": {"method": "r²SCAN", "program": "dft", "energy_above_hull_meV_per_atom": 68, "magnetic_order": "none"}, "notes_on_the_results": {"notes": ["By Löwdin's projections in the DFT code, Au's d orbitals hold 9.55 electrons, and dxy + dx²−y² − (dxz + dyz)/2 − dz² is −0.04, with z along the axis of Vzz. These counts move charge from anions to cations, so they compare only between sites with like neighbours, and to about 0.03 electron. A positive imbalance makes Vzz more positive, but uneven p orbitals, which aren't counted, often outweigh it.", "The gradient at Au is less sure than the known error says. Those of linear gold(I) were 11 to 38% too small, and those of square-planar gold(III) up to 1.9 mm/s off, most of all where the measured one is near zero.", "At Sr, Ga1 and Ga2, a coarser mesh of k-points may change the gradient by up to a quarter, or by 0.04 × 10²¹ V/m² where it is small."]}, "run_times": {"this_property": ["r²SCAN single point with electric field gradients (8 atoms, 2,560 k-points): 40 s on 16 vCPUs (Intel Xeon).", "r²SCAN single point with electric field gradients on a coarser k-mesh as a check (8 atoms, 1,152 k-points): 2.2 min on 4 vCPUs (Intel Xeon).", "r²SCAN single point (8 atoms, 576 k-points): 27 s on 16 vCPUs (Intel Xeon).", "Together these used 27 vCPU-minutes."]}}